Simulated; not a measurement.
{"formula": "ZnH2C4O4", "space_group": "C2/c", "property": "refractive index and optical absorption", "method": {"name": "r²SCAN by independent particles, moved to HSE06's gap, without excitons, local fields, phonons or spin–orbit coupling", "program": "dft", "known_error": "In our tests on 54 crystals with direct gaps over 1.2 eV, it missed the refractive index measured below the gap by 3% on average, while Abbe numbers were about a quarter too high, and absorption near the edge was often only half the measured."}, "notes": ["Local fields, which are strong in a molecule or a molecular ion, would lower the index most along its bonds, and can halve the birefringence, though they hardly changed a carbonate's.", "Coordinates of k are in the reciprocal axes of the conventional cell.", "The remaining notes are on the crystal's structure and ground state.", "The gap in r²SCAN is typically 20 to 30% too narrow, by our tests."], "structure": {"cell": {"a": 8.241, "b": 5.296, "c": 11.351, "beta": 104.6}, "sites": [["Zn", "4e", 0, 0.1531, 0.25], ["H", "8f", 0.0827, 0.3042, 0.031], ["C", "8f", 0.2007, 0.2109, 0.0348], ["C", "8f", 0.2486, 0.0019, 0.6216], ["O", "8f", 0.1193, 0.3775, 0.3791], ["O", "8f", 0.1569, 0.0577, 0.6922]], "relaxed_in": "r²SCAN", "starting_structure": "a measured one from the Crystallography Open Database"}, "values": {"refractive_index_at_long_wavelengths": 1.7, "electronic_permittivity": 2.9, "refractive_index_at_589_nm": 1.74, "refractive_index_at_589_nm_by_polarisation": {"at 52° from c": 1.59, "along b": 1.67, "at 38° from a": 1.93}, "birefringence_at_long_wavelengths": 0.313, "birefringence_at_589_nm": 0.344, "abbe_number": 28, "onset_of_direct_absorption_at_1_per_μm_eV": 4.74, "onset_above_band_gap_eV": 0.05, "onset_of_direct_absorption_at_10_per_μm_eV": 4.98, "direct_absorption_at_589_nm_per_μm": 0, "efficiency_of_an_ideal_solar_cell_0.5_μm_thick_by_direct_absorption_percent": 0.0}, "ground_state": {"method": "r²SCAN", "program": "dft", "energy_above_hull_meV_per_atom": 189, "magnetic_order": "none"}, "notes_on_the_results": {"notes": ["Every transition is moved up by 1.23 eV, which makes the least direct gap 4.72 eV, as in HSE06. The band gap in HSE06 is 4.69 eV, and without phonons nothing is absorbed between the two.", "The transition across r²SCAN's least direct gap, at the zone-boundary point k = (0.5, 0.5, 0), is weak: its Kane energy 2|p|²/m is 0.11 eV, as a mean over polarisations. The first transition at that point whose mean Kane energy is 1 eV or more lies 0.59 eV higher.", "Some polarisation reaches 1 per μm at 4.72 eV, and at 4.83 eV all of them do, a spread of 0.12 eV. The first polarisation lies at 26° from c and the last nearly perpendicular to the bc plane, 71° apart.", "Up to 12 eV, the mean ε₂, smoothed, has peaks of 4.1 at 5.7 eV, 2.8 at 8.9 eV and 2.0 at 9.8 eV.", "The onsets share the error of HSE06's gap. In our tests on crystals other than halides to which it gave 4 to 6 eV, HSE06 missed 14 measured band gaps by 0.4 eV on average, nearly always too narrow, and 28 edges of absorption by as much, either way."]}, "run_times": {"this_property": ["HSE06 single point with band energies (22 atoms, 30 k-points, bands at 5 k-points): 20 s on 16 vCPUs (AMD EPYC).", "r²SCAN single point with independent-particle optics, 2 runs (22 atoms, 72 k-points): 17 s (1 k-point for the optics, 33 empty bands) and 2.7 min (57 empty bands) on 4 vCPUs (AMD EPYC).", "Together these used 17 vCPU-minutes."]}}